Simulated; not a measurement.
{"formula": "Zr3Cu4Sn4", "space_group": "Immm", "property": "relaxed structure and formation energy", "method": {"name": "r²SCAN", "program": "dft", "known_error": "On alloys and other crystals with few anions or none in our tests, it missed measured formation enthalpies by 0.05 eV per atom and volumes by 1.5% on average. Its competing phases and elements may have used any of our builds. Put on one zero, their energies agreed within 0.13 meV per atom in nine of ten, but about one magnetic run in fifty ended in another state."}, "notes": ["A learned potential took the relaxation's first steps, and DFT finished it. No distortion of lower symmetry was looked for, except any that an order of spins or orbitals brings, so the crystal may be unstable against one.", "The values with spin–orbit coupling rest on a further run, with no atom moved. All the others leave it out.", "The hull is built from a list of measured and predicted phases of these elements, in the same method. Most of those were relaxed by a learned potential and then loosely by DFT, which in a few left the potential's cell as it was.", "In our tests the cohesive energies of 22 transition metals missed by 0.4 eV per atom on average, and a compound carries its elements' errors in proportion.", "The states at the Fermi level are averaged over about 0.1 eV.", "A label such as Zr1 counts that element's sites, in the structure's order.", "The formation energy is relative to ω-Zr (lower in r²SCAN than its usual form), fcc Cu and grey Sn.", "Our list of phases has no other structure of this formula, so none was compared.", "r²SCAN puts grey tin, the reference for Sn, about 0.1 eV per atom too far below white tin, the metal (against the real difference in Mehl et al., arXiv:2010.07168). So a metal's formation energy can be about 0.1 eV too high for each Sn atom, as our fit to measured intermetallics also finds, with a wide scatter. That changes its energy above the hull only where elemental Sn is a competing phase."], "structure": {"cell": {"a": 4.273, "b": 6.81, "c": 14.061}, "sites": [["Zr", "2a", 0, 0, 0], ["Zr", "4j", 0.5, 0, 0.374], ["Cu", "8l", 0, 0.3079, 0.3268], ["Sn", "4h", 0, 0.2081, 0.5], ["Sn", "4i", 0, 0, 0.2145]], "relaxed_in": "r²SCAN", "before_relaxation": {"source": "a calculated one from the Open Quantum Materials Database", "space_group": "Immm", "cell": {"a": 4.282, "b": 6.827, "c": 14.113}, "sites": [["Zr", "2a", 0, 0, 0], ["Zr", "4j", 0.5, 0, 0.3745], ["Cu", "8l", 0, 0.3082, 0.3276], ["Sn", "4h", 0, 0.2078, 0.5], ["Sn", "4i", 0, 0, 0.215]]}}, "values": {"formation_energy_eV_per_atom": -0.294, "energy_above_hull_meV_per_atom": 63, "cohesive_energy_eV_per_atom": 4.45, "band_gap_eV": 0.0, "states_at_fermi_level_per_eV_per_atom": 0.48, "unenhanced_sommerfeld_coefficient_mJ_per_K2_per_mol_of_atoms": 1.14, "density_g_per_cm3": 8.14, "volume_Å3_per_atom": 18.6, "magnetic_order": "none", "formation_energy_with_spin_orbit_eV_per_atom": -0.294, "band_gap_with_spin_orbit_eV": 0.0, "states_at_fermi_level_with_spin_orbit_per_eV_per_atom": 0.49, "dimensions_of_bonding": 3, "is_polar": false, "nearest_neighbours_Å": {"Cu–Sn": 2.53, "Zr–Sn": 2.92, "Zr–Cu": 3.07}, "neighbours": {"Zr1": "6 Sn (4 at 2.92 and 2 at 3.02 Å) [octahedron, angles 86 to 94°]", "Zr2": "6 Cu (4 at 3.07 and 2 at 3.11 Å), 6 Sn (2 at 3.10 and 4 at 3.12 Å) and 1 Zr at 3.54 Å", "Cu": "4 Sn (1 at 2.53, 2 at 2.57 and 1 at 2.62 Å), 1 Cu at 2.62 Å and 3 Zr (2 at 3.07 and 1 at 3.11 Å)", "Sn1": "2 Cu at 2.53 Å (149° apart), 1 Sn at 2.83 Å and 6 Zr (2 at 2.92 and 4 at 3.12 Å)", "Sn2": "6 Cu (4 at 2.57 and 2 at 2.62 Å) and 3 Zr (1 at 3.02 and 2 at 3.10 Å)"}, "lowest_mixture_of_other_formulas": [{"formula": "ZrCuSn", "space_group": "Pnma", "share_of_atoms": 0.545, "formation_energy_eV_per_atom": -0.432, "structure_is_from": "the Materials Project"}, {"formula": "ZrCuSn2", "space_group": "P4/nmm", "share_of_atoms": 0.364, "formation_energy_eV_per_atom": -0.331, "structure_is_by_analogy": true}, {"formula": "Cu", "share_of_atoms": 0.091}], "energy_above_that_mixture_meV_per_atom": 63}, "notes_on_the_results": {"notes": ["The relaxed crystal is itself among the listed phases, one built by analogy with a form of Zr₃Cu₄Si₄.", "No lower state came from starting with parallel or opposed spins."]}, "run_times": {"relaxation_and_ground_state": ["The learned potential PET-MAD, first guess at the structure, which DFT may not use (11 atoms): 13 s on 4 vCPUs (AMD EPYC).", "r²SCAN single point, 9 runs (11 atoms): from 13 s (240 k-points, light settings) to 54 s (160 k-points, spin-polarised, light settings) on 4 vCPUs (Intel Xeon), summing to 4.1 min.", "r²SCAN single point, 3 runs (22 atoms, spin-polarised, light settings): from 16 s (80 k-points) to 37 s (120 k-points) on 16 vCPUs, summing to 71 s.", "r²SCAN relaxation, 2 runs (11 atoms): 7 s (192 k-points, 5 steps) and 10 s (432 k-points, 4 steps) on 16 vCPUs (AMD EPYC).", "r²SCAN single point with band energies (11 atoms, 240 k-points, bands at 171 k-points): 18 s on 16 vCPUs (Intel Xeon).", "r²SCAN single point with density of states (11 atoms, 135 k-points, 1,080-point k-mesh for the density of states): 21 s on 16 vCPUs (Intel Xeon).", "r²SCAN+SOC single point with density of states (11 atoms, 135 k-points, 1,080-point k-mesh for the density of states): 37 s on 16 vCPUs (Intel Xeon).", "Together these used 61 vCPU-minutes."]}}